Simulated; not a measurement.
{"formula": "SrZn2Sb2", "space_group": "Pnma", "property": "Mössbauer parameters", "of": {"nucleus": "121Sb"}, "method": {"name": "r²SCAN+rVV10", "program": "dft", "known_error": "In our tests its isomer shifts missed 16 measured ones by 0.5 mm/s on average, and its quadrupole couplings missed 83 measured ones of various elements, three of them Sb's, by 10% in the median."}, "notes": ["The parameters are for atoms at rest. Velocities are for the γ ray of 37.13 keV. The coupling is eQVzz, for the ground level's tabulated quadrupole moment Q of −543 mb (Stone, IAEA, INDC(NDS)-0833, 2021). A site's number counts its element's sites in the structure's order.", "The isomer shift is against InSb, from the density at the nucleus by a straight line that is fitted to the measured shifts of 16 sites. In our tests that line put InSb itself at +0.47 mm/s, and not at zero. How well it ranks similar crystals hasn't been tested.", "Spin–orbit coupling is left out, which can move the gradients at and beside Sb. In our tests it moved some heavy elements' by next to nothing, and Bi's in Bi₂Se₃ by over half.", "Where the asymmetry is near 1, the signs and Vzz's axis say little.", "The remaining notes are on the crystal's structure and ground state.", "With spin–orbit coupling a gap in r²SCAN+rVV10 is usually too narrow, so it needn't be nearer the real one than the gap without."], "caution": "The crystal's structure or ground state is in some doubt; see the notes after the results.", "structure": {"cell": {"a": 10.352, "b": 4.383, "c": 11.46}, "sites": [["Sr", "4c", 0.2556, 0.25, 0.1926], ["Zn", "4c", 0.0656, 0.25, 0.889], ["Zn", "4c", 0.0816, 0.25, 0.4574], ["Sb", "4c", 0.3363, 0.25, 0.4787], ["Sb", "4c", 0.4681, 0.25, 0.8256]], "relaxed_in": "r²SCAN+rVV10", "starting_structure": "a guess, made by putting other elements into another crystal's structure, and relaxing or resizing it with learned potentials"}, "values": {"sites": {"Sb1": {"isomer_shift_mm_per_s": 1.18, "quadrupole_coupling_mm_per_s": -3.4, "Vzz_1e21_V_per_m2": 7.75, "asymmetry": 0.75, "Vzz_axis": "along a (towards a neighbouring Zn)"}, "Sb2": {"isomer_shift_mm_per_s": 0.93, "quadrupole_coupling_mm_per_s": 6.0, "Vzz_1e21_V_per_m2": -13.7, "asymmetry": 0.93, "Vzz_axis": "at 74° to its shortest bond (to Zn)"}}, "mean_isomer_shift_mm_per_s": 1.06}, "ground_state": {"method": "r²SCAN+rVV10", "program": "dft", "energy_above_hull_meV_per_atom": 18, "magnetic_order": "none"}, "notes_on_the_results": {"notes": ["By Löwdin's projections, Sb1's valence shell holds 1.66 s and 4.38 p electrons, of which the p orbital along the axis of Vzz holds 1.44 electrons, and the two across it 1.47 each on average; Sb2's valence shell holds 1.67 s and 4.32 p electrons, of which the p orbital along the axis of Vzz holds 1.49 electrons, and the two across it 1.42 each on average. These counts move charge from anions to cations, so they compare only between sites with like neighbours, and to about 0.03 electron. In our tests an imbalance of under 0.2 electron followed the gradient poorly. In a few test crystals an s electron was worth about −19 mm/s of shift, and a p electron +1.", "The remaining notes are on the crystal's structure and ground state.", "The crystal lies 18 meV per atom above another structure of this formula, a measured one (COD 7221361) in space group P-3m1.", "In r²SCAN+rVV10, a gap as narrow as this crystal's is often half the real one, or less."]}, "run_times": {"this_property": ["r²SCAN+rVV10 single point with electric field gradients (20 atoms, 84 k-points): 13 s on 16 vCPUs (AMD EPYC).", "r²SCAN+rVV10 single point (20 atoms, 84 k-points): 12 s on 16 vCPUs (AMD EPYC).", "Together these used 6.7 vCPU-minutes."]}}